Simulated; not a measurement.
{"formula": "PrAg2In", "space_group": "Fm-3m", "property": "plasma frequency and Fermi velocity", "method": {"name": "r²SCAN", "program": "Our DFT code and BoltzTraP2 26.3.1", "known_error": "In our tests on 28 metals, its plasma frequencies missed the measured ones by 13% in the median and were mostly too high, most of all in the magnets Fe and FeSn, at 1.7 and 2.6 times the measured."}, "notes": ["BoltzTraP2 interpolated the bands from 1240 irreducible k-points. The sums over the Fermi surface are at 300 K, without spin–orbit coupling. The plasma frequency is Drude's, unscreened. All electrons are taken to have one mean free path λ, which isn't calculated. Correlations that make electrons heavier are left out.", "The remaining notes are on the crystal's structure and ground state.", "Pr is calculated as trivalent, with its 4f electrons held in the core, so their moment and levels are left out. Its PAW file is pslibrary's, regenerated with an added f projector that was set by agreement with VASP."], "values": {"plasma_frequency_eV": 4.37, "rms_fermi_velocity_1e5_m_per_s": 7.01, "resistivity_times_mean_free_path_1e-16_ohm_m2": 18.7}, "structure": {"cell": {"a": 7.126}, "sites": [["Pr", "4a", 0, 0, 0], ["Ag", "8c", 0.25, 0.25, 0.25], ["In", "4b", 0.5, 0.5, 0.5]], "relaxed_in": "r²SCAN", "starting_structure": "a measured one from the Crystallography Open Database"}, "ground_state": {"method": "r²SCAN", "program": "our DFT code", "energy_above_hull_meV_per_atom": 0, "magnetic_order_without_4f_moments": "none"}, "notes_on_the_results": {"notes": ["On their own k-mesh, these sums have 0.34 states per eV and atom at the Fermi level."]}, "run_times": {"this_property": ["Our DFT code, r²SCAN single point with band energies, 8 runs (4 atoms, 8×8×8 k-mesh): from 7 s (bands at 35 k-points) to 23 s (bands at 320 k-points) on 4 vCPUs, summing to 1.7 min.", "Our DFT code, r²SCAN single point with band energies (4 atoms, 8×8×8 k-mesh, bands at 1,240 k-points): 10 s on 16 vCPUs (AMD EPYC).", "BoltzTraP2, band interpolation and Boltzmann transport, 5 runs (4 atoms, 4 bands): from 9 s (84 irreducible k-points) to 31 s (1,240 irreducible k-points) on 4 vCPUs (AMD EPYC), summing to 78 s.", "Together these used 15 vCPU-minutes."]}}